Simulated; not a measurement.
{"formula": "Sr4As2O", "space_group": "I4/mmm", "property": "surface energy and band edges", "of": {"face": "(0 0 1)", "termination": "Sr, with As at 0.60 Å beneath it as cut"}, "method": {"name": "r²SCAN+rVV10 on a slab, with HSE06 for the band edges that are marked so", "program": "dft", "known_error": "In our tests on ten faces, ionisation energies were on average 0.4 eV off in HSE06 and 0.8 in r²SCAN, and up to 1.1 and 1.7 too low (MgO), and seven faces' affinities 0.3 and 0.4 eV off on average, and up to 0.9 and 1.2; the surface energy is untested."}, "notes": ["The band edges are the crystal's own, and leave out the face's states in the gap.", "The cut breaks 8.6 Sr–As (3.11 Å) bonds per nm², for the two new faces together.", "The slab is bare and stoichiometric. A learned potential (PET-OMat) chose its cut and starting positions, from which r²SCAN+rVV10 relaxed it, with its middle held. A reconstruction may have been missed.", "The remaining notes are on the crystal's structure and ground state.", "The gap in r²SCAN+rVV10 is typically 20 to 30% too narrow, by our tests."], "structure": {"cell": {"a": 4.827, "c": 16.284}, "sites": [["Sr", "4c", 0, 0.5, 0], ["Sr", "4e", 0, 0, 0.1731], ["As", "4e", 0, 0, 0.364], ["O", "2a", 0, 0, 0]], "relaxed_in": "r²SCAN+rVV10", "starting_structure": "a calculated one from the Materials Project", "slab": {"atoms": 21, "thickness_A": 24.4, "surface_cell": {"a": 4.83, "b": 4.83, "gamma": 90.0}}}, "values": {"surface_energy_J_per_m2": 0.66, "ionisation_energy_eV": 3.57, "electron_affinity_eV": 2.06, "ionisation_energy_hse06_eV": 3.71, "electron_affinity_hse06_eV": 1.88, "gap_at_face_eV": 1.19, "filled_surface_states_above_valence_top_eV": 0.32, "tensile_surface_stress_averaged_over_directions_N_per_m": 1.0, "outer_atoms_move_out_from_slab_middle_A": {"Sr": -0.06}}, "ground_state": {"method": "r²SCAN+rVV10", "program": "dft", "energy_above_hull_meV_per_atom": 0, "magnetic_order": "none"}, "run_times": {"this_property": ["The learned potential PET-OMat, first guess at the structure, which DFT may not use (7 atoms): 12 s on 4 vCPUs (Intel Xeon).", "The learned potential PET-OMat, screening and relaxations of candidate slabs, 3 runs (at most 128 atoms): from 34 s (1 face) to 3.5 min (14 faces) on 16 vCPUs (Intel Xeon), summing to 5.0 min.", "r²SCAN+rVV10 relaxation in a fixed cell (14 atoms, 16 k-points, cell with vacuum, 5 steps): 30 s on 4 vCPUs (Intel Xeon).", "r²SCAN+rVV10 relaxation in a fixed cell, 9 runs (cell with vacuum): from 12 s (21 atoms, 16 k-points, 4 steps) to 1.7 min (84 atoms, 6 k-points, 7 steps) on 16 vCPUs (AMD EPYC), summing to 7.8 min.", "r²SCAN+rVV10 single point, 7 runs: from 8 s (7 atoms, 75 k-points) to 44 s (21 atoms, 9 k-points, cell with vacuum) on 4 vCPUs, summing to 2.4 min.", "r²SCAN+rVV10 single point, 13 runs: from 12 s (42 atoms, 3 k-points, cell with vacuum) to 84 s (84 atoms, 9 k-points, cell with vacuum) on 16 vCPUs (AMD EPYC), summing to 9.2 min.", "r²SCAN+rVV10 single point with band energies, 5 runs (cell with vacuum): from 17 s (21 atoms, 25 k-points, bands at 17 k-points) to 3.1 min (84 atoms, 9 k-points, bands at 14 k-points) on 16 vCPUs (AMD EPYC), summing to 10 min.", "r²SCAN+rVV10 single point with band energies (7 atoms, 75 k-points, bands at 1 k-point): 8 s on 4 vCPUs (Intel Xeon).", "HSE06 single point with band energies (7 atoms, 75 k-points, bands at 1 k-point): 15 s on 16 vCPUs (AMD EPYC).", "HSE06 single point, 3 runs (cell with vacuum): from 40 s (14 atoms, 9 k-points) to 34 min (42 atoms, 3 k-points) on 16 vCPUs (AMD EPYC), summing to 43 min.", "HSE06 single point, 2 runs (56 atoms, 4 k-points, cell with vacuum): 1.8 to 2.1 h each on 32 vCPUs (AMD EPYC).", "Together these used 147 vCPU-hours.", "These runs were for 5 cuts of its faces together."]}}